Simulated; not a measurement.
{"formula": "EuAgAs", "space_group": "P6_3/mmc", "property": "Bader charges", "method": {"name": "r²SCAN, with Bader's analysis of the density", "program": "our DFT code", "known_error": "In our tests on over 100 crystals, our DFT code's and VASP's mean charges of an element differed by 0.01 e in the median, and by about 0.3 e at most, in perchlorates, where our DFT code's match a calculation with all the electrons."}, "notes": ["A Bader charge is not an oxidation state: in a salt it's usually smaller, and in an alloy it also counts how the atoms share the space.", "Our own script averages the atoms' charges, and gives any maximum of the density on a bond between two like atoms of a non-metal or metalloid to those atoms.", "Electrons between the atoms, as in an electride, count as an atom's unless the density has a maximum there.", "The remaining notes are on the crystal's structure and ground state.", "r²SCAN can make the volume of a compound of divalent Eu 5% too small.", "r²SCAN can choose the wrong magnetic order in a metal."], "caution": "The crystal's structure or ground state is in some doubt; see the notes after the results.", "structure": {"cell": {"a": 4.515, "c": 8.039}, "sites": [["Eu", "2a", 0, 0, 0], ["Ag", "2c", "1/3", "2/3", 0.25], ["As", "2d", "1/3", "2/3", 0.75]], "relaxed_in": "r²SCAN", "starting_structure": "a measured one from the Crystallography Open Database"}, "values": {"mean_charges_e": {"Eu": 1.38, "Ag": -0.25, "As": -1.12}, "mean_basin_volumes_Å3": {"Eu": 20.5, "Ag": 22.3, "As": 28.2}}, "ground_state": {"method": "r²SCAN", "program": "our DFT code", "energy_above_hull_meV_per_atom": 0, "magnetic_order": "ferromagnetic"}, "notes_on_the_results": {"notes": ["The remaining notes are on the crystal's structure and ground state.", "r²SCAN puts europium's filled 4f states too high, which often closes a gap, and then makes its magnetic order unreliable. In that functional the crystal's electrons nearly fill whole bands, so the real one may well be a semiconductor."]}, "run_times": {"this_property": ["Our DFT code, r²SCAN single point with Bader charges (6 atoms, 864 k-points, spin-polarised): 63 s on 4 vCPUs (AMD EPYC)."]}}